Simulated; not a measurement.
{"fragment": "HCO", "formula": "CHO", "face": "Cu(111)", "about": "Part of a network of reactions for the thermal atomic layer deposition of Cu on itself. The slab was cut from the crystal at rev-vdW-DF2's lattice (a = 3.608 Å), and is 6.2 Å thick, with its lowest 50% of atoms held. In rev-vdW-DF2's tests of this slab with Cl, CO and an adatom, a finer k-mesh than the energies' moved an energy of adsorption by up to 0.02 eV (1.4%), a wider cell (where the site was the same) by 0.03 eV (2.2%), and more held layers by 0.04 eV (3.0%), where the percentages are of those energies' mean size.", "method": "Plane-wave PAW DFT. rev-vdW-DF2 made the structures and vibrations, from starts that learned potentials proposed, and r²SCAN+rVV10, optB88-vdW and RPBE are single points on those structures. optB88-vdW is close kin to rev-vdW-DF2, so their agreement shows little, and RPBE has no dispersion, so it binds large fragments too weakly. A star marks what is adsorbed. Each fragment is alone in its cell on a clean face, where a film that grows is crowded and rough. Energies are electronic, with no zero-point energy unless they say so. The slab is Cu64, with its lowest 32 atoms held, in a cell of 0.90 nm² by 22.5 Å, with a dipole correction. Its k-mesh is 2×2 shifted for structures and 4×4 shifted for energies, which are extrapolated from a Gaussian smearing of 0.2 eV. Each energy had a search for lower electronic states. rev-vdW-DF2's also tested for a magnet, and the other methods have spin only where it found one. Free molecules and solids were relaxed in rev-vdW-DF2 too, in cells and meshes of their own, and each method has one cutoff for them and the slab. Atoms count as bonded within 1.22 times the sum of their covalent radii plus 0.1 Å, and hollows of different stacking aren't told apart. Wavenumbers are with the slab held still, so by the reduced mass the stretch of a bond to one of its atoms is too low, by up to about half where that atom is much the lighter.", "search": "The learned potential PET-MAD relaxed 40 starts, which were made by docking it at random sites. It then tried 16 changes to the lowest. Another learned potential relaxed 96 more starts. DFT relaxed 5 of the proposed structures.", "known_errors": ["Against 9 binding energies of H, O and small molecules on Ru, Rh and Ir, derived from measurements, the mean absolute error was 0.33 eV (29% of the mean size) in rev-vdW-DF2, 0.49 (43%) in r²SCAN+rVV10, 0.33 (29%) in optB88-vdW and 0.29 (25%) in RPBE. In rev-vdW-DF2, all of them were too strong. RPBE's error is mostly that of NH₃ and two alkanes, which it binds too weakly or not at all. In rev-vdW-DF2, 7 differences between them of over 0.2 eV (0.61 on average) were 25% off, and 100% had the right sign. So rev-vdW-DF2 missed our pass mark (0.2 eV and 25%, with differences under 50% off and 85% right in sign). Trends between faces are barely tested. No measured case had a halogen, a precursor or a large ligand, or was on Mo or a compound.", "A random 75 early fragments were searched again, about three times as hard and from another seed. In rev-vdW-DF2 that found a state over 0.1 eV lower (3% of a mean formation energy) in 6 of them, by at most 0.8 eV. The larger ones among them had had about 50 to 65 starts on PET-MAD, where later ones have 112."], "first_starts_that_became_something_else_on_PET-MAD": {"CO* + H*": 4}, "formation_energy_eV": {"reaction": "CH4(g) + H2O(g) → HCO* + 2.5 H2(g)", "rev-vdW-DF2": 2.5, "r²SCAN+rVV10": 2.57, "optB88-vdW": 2.42, "RPBE": 3.07, "range": "0.65 eV, 25% of their mean size (0.15 eV without RPBE)", "signs": "agree"}, "in_rev-vdW-DF2": {"bonded": "C to 1 Cu; O to 1 Cu", "bonds_to_the_slab_Å": {"C1–Cu(s)": [1.93], "O3–Cu(s)": [2.13]}, "own_bonds_Å": {"C1–H2": 1.12, "C1–O3": 1.24}, "bader_charge_e": -0.35, "bader_charges_e": {"C1": 0.67, "H2": 0.06, "O3": -1.08}, "work_function_eV": {"clean": 5.02, "with_it": 4.85}, "d_band_centre_of_the_bonded_atoms_when_clean_eV": -2.44, "largest_move_of_a_slab_atom_Å": 0.1, "wavenumbers_cm-1": "60 142 160 244 450 686 1233 1479 2776", "poses_and_their_eV_above_it_on_the_structures_mesh": [["C to 1 Cu; O to 1 Cu", 0.0], ["C to 2 Cu; O to 1 Cu", 0.02], ["C to 3 Cu; H to 1 Cu", 0.15]], "structure_Å": "C1 0.00 0.00 1.87; H2 0.31 0.58 2.78; O3 -0.60 -1.07 2.08; Cu(s) 0.41 0.62 0.09; Cu(s) -0.92 -1.70 0.07"}, "run_times": ["a search for a fragment's poses with the learned potential PET-MAD (67 atoms): 185 s on 16 vCPUs (Intel Xeon).", "relaxations with a learned potential, and not DFT (67 atoms): 6 s on one shared H100.", "rev-vdW-DF2 relaxation of a slab, 6 runs (64 to 67 atoms): 33 to 319 s each on 16 vCPUs (AMD EPYC, Intel Xeon).", "rev-vdW-DF2 single point on a slab, with a search for lower electronic states, 4 runs (64 to 67 atoms): 61 to 448 s each on 16 vCPUs (AMD EPYC, Intel Xeon).", "r²SCAN+rVV10 single point on a slab, with a search for lower electronic states, 2 runs (64 to 67 atoms): 156 to 159 s each on 16 vCPUs (AMD EPYC).", "optB88-vdW single point on a slab, with a search for lower electronic states, 2 runs (64 to 67 atoms): 51 to 92 s each on 16 vCPUs (AMD EPYC, Intel Xeon).", "RPBE single point on a slab, with a search for lower electronic states, 2 runs (64 to 67 atoms): 41 to 42 s each on 16 vCPUs (AMD EPYC).", "rev-vdW-DF2 force constants of an adsorbate by finite differences in the DFT code (67 atoms): 466 s on 16 vCPUs (Intel Xeon)."]}